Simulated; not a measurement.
{"formula": "Sr2PrCu2GaO7", "space_group": "Ima2", "property": "band gap and magnetic moments under pressure", "method": {"name": "r²SCAN, from cells of slightly less and more volume with the shape and atoms relaxed, at 0 K", "program": "our DFT code", "known_error": "In our tests of r²SCAN on nine mostly stiff crystals without moments, the gap's dE/d ln V was on average 1.0 eV from the measured one and its dE/dP 7 meV per GPa, though a soft crystal's error per GPa can be many times that, and those tests say nothing of a magnet's slopes; none of those tests used our PAW files with 4f in the core."}, "notes": ["With 4f held in the core, the band edges are those of the other electrons, and the real crystal may have a 4f level between them.", "The remaining notes are on the crystal's structure and ground state.", "Pr is calculated as trivalent, with its 4f electrons held in the core, so their moment and levels are left out. Its PAW file is pslibrary's, regenerated with an added f projector that was set by agreement with VASP.", "Pr's filled 4f level can really lie above the anions' bands, and narrow the gap greatly.", "r²SCAN can choose the wrong magnetic order, or give one to a crystal that really has none."], "caution": "Some of these results are doubtful; see the notes after them.", "values": {"gap_slope_with_pressure_meV_per_GPa": 2.2, "gap_slope_with_log_volume_eV": -0.27, "least_direct_gap_slope_with_log_volume_eV": -0.79, "log_moment_slope_with_log_volume": 0.17, "hydrostatic_bulk_modulus_GPa": 125}, "structure": {"cell": {"a": 23.065, "b": 5.551, "c": 5.438}, "sites": [["Sr", "8c", 0.1528, 0.0178, 0], ["Pr", "4a", 0, 0, 0.0035], ["Cu", "8c", 0.0768, 0.5011, 0.0039], ["Ga", "4b", 0.25, 0.5707, 0.9645], ["O", "4b", 0.25, 0.6247, 0.6198], ["O", "8c", 0.0671, 0.2481, 0.2525], ["O", "8c", 0.0696, 0.7503, 0.7545], ["O", "8c", 0.1774, 0.0468, 0.5282]], "relaxed_in": "r²SCAN", "starting_structure": "a calculated one from the Materials Project"}, "ground_state": {"method": "r²SCAN", "program": "our DFT code", "energy_above_hull_meV_per_atom": 0, "band_gap_eV": 0.42, "magnetic_order_without_4f_moments": "antiferromagnetic"}, "notes_on_the_results": {"notes": ["With 2% less and more volume (steps of 0.02 in ln V), and the shape and atoms relaxed, in the same magnetic order, the pressure changes by +2.63 and −2.37 GPa, which is a bulk modulus of 125 GPa. Each 1% of volume changes a by 0.41%, b by 0.31% and c by 0.28%.", "The r²SCAN gap changes by +5 meV when squeezed and by −6 meV when stretched, so dE/d ln V is −0.27 eV and dE/dP is 2.2 meV per GPa.", "The least direct gap changes by +15 meV when squeezed and by −16 meV when stretched, so its dE/d ln V is −0.79 eV and its dE/dP is 6.3 meV per GPa.", "The integral of the spin density's size, which is 0.11 μB per atom, changes by −0.39% when squeezed and by +0.31% when stretched, so d ln m/d ln V is 0.17.", "A slope of under 1 eV in the volume is within the method's error, so even its sign is unsure.", "The remaining notes are on the crystal's structure and ground state.", "Without a U, the gap in r²SCAN of a compound with moments on an open d shell can be several times too narrow."]}, "run_times": {"this_property": ["Our DFT code, r²SCAN relaxation in a fixed cell, 6 runs (26 atoms, 147 k-points, spin-polarised): from 68 s (1 step) to 3.0 min (5 steps) on 16 vCPUs (AMD EPYC), summing to 13 min.", "Our DFT code, r²SCAN single point with band energies, 3 runs (26 atoms, 147 k-points, bands at 43 k-points, spin-polarised): 63 to 77 s each on 16 vCPUs (AMD EPYC), summing to 3.5 min.", "Together these used 4.5 vCPU-hours."]}}